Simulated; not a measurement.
{"step": "CH3CH* → CH3C* + H*", "face": "hexagonal MoSi₂(10-11)", "about": "Part of a network of reactions for the thermal atomic layer deposition of MoSi2 on itself. The slab was cut from the crystal at rev-vdW-DF2's lattice (a = 4.612, c = 6.600 Å), and is 6.8 Å thick, with its lowest 45% of atoms held and Si outermost. In rev-vdW-DF2 it had the lowest surface energy, by only 0.7%, of 24 endings of 6 low-index faces that aren't polar, each in its smallest cell, at chemical potentials midway between those of the film's equilibria with its two neighbouring solids. In rev-vdW-DF2's tests of this slab with Cl, CO and an adatom, a finer k-mesh than the energies' moved an energy of adsorption by up to 0.02 eV (1.5%), a wider cell (where the site was the same) by 0.02 eV (1.3%), and more held layers by 0.03 eV (2.0%), where the percentages are of those energies' mean size. The solid MoSi2 of a cycle's reactions is the usual form, against which this one's static energy is +0.028 eV an atom in rev-vdW-DF2. The film is taken to be this form of the crystal, though it may grow in another, or be amorphous.", "method": "Plane-wave PAW DFT in our DFT code. rev-vdW-DF2 made the structures and vibrations, from starts that learned potentials proposed, and r²SCAN+rVV10, optB88-vdW and RPBE are single points on those structures. optB88-vdW is close kin to rev-vdW-DF2, so their agreement shows little, and RPBE has no dispersion, so it binds large fragments too weakly. A star marks what is adsorbed. Each fragment is alone in its cell on a clean face, where a film that grows is crowded and rough. Energies are electronic, with no zero-point energy unless they say so. The slab is Mo18Si42, with its lowest 27 atoms held, in a cell of 1.07 nm² by 22.5 Å, with a dipole correction. Its k-mesh is 2×2 shifted for structures and 3×3 for energies, which are extrapolated from a Gaussian smearing of 0.2 eV. Each energy had a search for lower electronic states. rev-vdW-DF2's also tested for a magnet, and the other methods have spin only where it found one. Wavenumbers are with the slab held still, so by the reduced mass the stretch of a bond to one of its atoms is too low, by up to about half where that atom is much the lighter. Reactants and products are each at their lowest found, and apart, from runs that aren't among those timed here. Atoms count as bonded within 1.22 times the sum of their covalent radii plus 0.1 Å, and hollows of different stacking aren't told apart.", "search": "The learned potential PET-MAD began 18 scans and 40 guesses with the bonds half made, and refined the lowest, which it also tried at 24 other places. Another learned potential climbed from 32 copies of the lowest tops. DFT tried 1 of the lowest paths, and a lower one may exist. Moves between sites and conformers are taken to be faster than the step. One calculator jumped between all these structures, which is the likely cause of any warning on its trajectory's energy.", "known_errors": ["Against 15 barriers of small molecules on Ru, Rh, Ir and NiAl, derived from measurements (three are those of functionals that match molecular beams, one of them RPBE), the mean absolute error was 0.41 eV (46% of the mean size) in rev-vdW-DF2, 0.50 (55%) in r²SCAN+rVV10, 0.35 (39%) in optB88-vdW and 0.16 (18%) in RPBE. On average rev-vdW-DF2 put the 7 from the gas 0.56 eV (77%) too low, the 5 splittings on the surface 0.29 eV (31%) too low and the 3 recombinations 0.28 eV (22%) too high. In rev-vdW-DF2, 29 differences between them of over 0.2 eV (0.87 on average) were 58% off, and 86% had the right sign. So rev-vdW-DF2 missed our pass mark (0.2 eV and 25%, with differences under 50% off and 85% right in sign). RPBE met it. Trends between faces are barely tested. No measured case had a halogen, a precursor or a large ligand, or was on Mo or a silicide.", "A random 162 steps were searched again on PET-MAD alone, about three times as hard and from another seed. In rev-vdW-DF2 its top was over 0.1 eV lower (about 14% of a typical barrier) in 24, and that much higher in 11. Only 10 of the lower ones were converged saddles that lead to the products, and those were at most 0.5 eV lower.", "As a test of the program alone, VASP made r²SCAN+rVV10 single points on the same structures for 1099 steps of smaller fragments without spin. Its barriers differed from our DFT code's by a mean 0.004 eV (0.6% of their mean size), and by at most 0.03."], "outcome": "The top is a saddle that was converged on DFT's forces, with a negative curvature along its mode. DFT relaxations from its two sides gave the structures before and after it. Those could stop at 0.05 eV/Å, so either may be a shelf and no true minimum.", "top_above_the_reactants_eV": {"rev-vdW-DF2": 0.82, "r²SCAN+rVV10": 0.93, "optB88-vdW": 0.86, "RPBE": 0.98, "range": "0.16 eV, 18% of their mean size (0.11 eV without RPBE)"}, "reaction_energy_eV": {"rev-vdW-DF2": 0.22, "r²SCAN+rVV10": 0.16, "optB88-vdW": 0.25, "RPBE": 0.48, "range": "0.32 eV, 115% of their mean size (0.09 eV without RPBE)", "signs": "agree"}, "rates": {"about": "By transition-state theory, at kT/h over the highest in free energy of the top and the two sides, with no tunnelling, diffusion or count of equivalent paths. Where two fragments meet, a constant is per site, and is to be multiplied by both coverages. The adsorbate's atoms vibrate harmonically on a rigid slab, with imaginary modes and those under 50 cm⁻¹ raised to that, which understates the entropy of what is loosely bound.", "°C": [200, 300, 400], "forward": {"rev-vdW-DF2_zero_point_change_to_the_top_eV": -0.15, "rev-vdW-DF2_prefactor_over_the_top_at_300_°C_per_s": "6.1e+12", "log10_rate_constant_per_s": {"rev-vdW-DF2": [5.7, 7.0, 7.9], "r²SCAN+rVV10": [4.4, 5.9, 7.0], "optB88-vdW": [5.2, 6.6, 7.6], "RPBE": [4.0, 5.6, 6.7], "range": [1.7, 1.4, 1.2], "range_without_RPBE": [1.3, 1.1, 0.9]}}, "backward": {"rev-vdW-DF2_zero_point_change_to_the_top_eV": -0.03, "rev-vdW-DF2_prefactor_over_the_top_at_300_°C_per_s": "7.0e+12", "log10_rate_constant_per_s": {"rev-vdW-DF2": [6.7, 7.8, 8.6], "r²SCAN+rVV10": [4.8, 6.3, 7.3], "optB88-vdW": [6.6, 7.8, 8.5], "RPBE": [7.8, 8.7, 9.4], "range": [3.0, 2.4, 2.1], "range_without_RPBE": [1.9, 1.5, 1.3]}}}, "in_rev-vdW-DF2": {"apart": {"CH3CH*": "C to 2 Si", "CH3C*": "C to 1 Mo and 3 Si", "H*": "H to 1 Mo and 1 Si"}, "along_the_path": {"before": {"eV_against_the_top_on_the_structures_mesh": -0.34, "parting_C1–H2_Å": 1.16, "bonded": "C to 1 Mo and 2 Si; H to 1 Mo"}, "top": {"eV_against_the_top_on_the_structures_mesh": 0.0, "parting_C1–H2_Å": 1.58, "bonded": "C to 1 Mo and 2 Si; H to 1 Mo"}, "after": {"eV_against_the_top_on_the_structures_mesh": -0.61, "parting_C1–H2_Å": 2.5, "bonded": "C to 1 Mo and 2 Si; H to 1 Mo and 1 Si"}}, "at_the_top": {"bonds_to_the_slab_Å": {"C1–Si(s)": [1.93, 1.94], "C1–Mo(s)": [2.27], "H2–Mo(s)": [1.79]}, "own_bonds_Å": {"C1–C3": 1.53, "C3–H4": 1.1, "C3–H5": 1.1, "C3–H6": 1.1}, "bader_charge_e": -1.44, "bader_charges_e": {"C1": -1.42, "H2": -0.1, "C3": 0.05, "H4": 0.01, "H5": 0.01, "H6": 0.01}, "work_function_eV": {"clean": 5.07, "with_it": 4.7}, "d_band_centre_of_the_bonded_atoms_when_clean_eV": -0.1, "largest_move_of_a_slab_atom_Å": 0.19, "wavenumbers_cm-1": "994i 158 174 245 359 413 472 599 1017 1020 1036 1354 1427 1434 1730 2912 2971 2992", "structure_Å": "C1 0.00 0.00 0.65; H2 -1.43 -0.66 0.52; C3 -0.08 -0.30 2.14; H4 -0.96 0.16 2.61; H5 0.82 0.07 2.66; H6 -0.14 -1.39 2.32; Mo(s) -1.20 -0.37 -1.24; Si(s) 1.23 -0.94 -0.50; Si(s) 0.04 1.86 0.09"}}, "run_times": ["a search for a fragment's poses with the learned potential PET-MAD (66 atoms): 132 s on 16 vCPUs (Intel Xeon).", "a search for a step's saddles with the learned potential PET-MAD (66 atoms): 651 s on 16 vCPUs (Intel Xeon).", "rev-vdW-DF2 search for a saddle and its ends in our DFT code, with the learned potential PET-MAD choosing the steps (66 atoms): 139 s on 16 vCPUs (AMD EPYC).", "rev-vdW-DF2 relaxation of a slab in our DFT code (60 atoms): 35 s on 16 vCPUs (Intel Xeon).", "rev-vdW-DF2 single point on a slab in our DFT code, with a search for lower electronic states, 3 runs (60 to 66 atoms): 17 to 410 s each on 16 vCPUs (AMD EPYC, Intel Xeon).", "r²SCAN+rVV10 single point on a slab in our DFT code, with a search for lower electronic states, 2 runs (60 to 66 atoms): 61 to 62 s each on 16 vCPUs (AMD EPYC).", "optB88-vdW single point on a slab in our DFT code, with a search for lower electronic states, 2 runs (60 to 66 atoms): 38 to 101 s each on 16 vCPUs (AMD EPYC, Intel Xeon).", "RPBE single point on a slab in our DFT code, with a search for lower electronic states, 2 runs (60 to 66 atoms): 17 to 34 s each on 16 vCPUs (AMD EPYC, Intel Xeon).", "searches for saddles and their ends with a learned potential, and not DFT (66 atoms): 25 s on one shared H100.", "rev-vdW-DF2 force constants of an adsorbate by finite differences in our DFT code (66 atoms): 438 s on 16 vCPUs (Intel Xeon)."]}